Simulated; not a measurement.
{"formula": "ZrNiRhPt", "space_group": "Pmmm", "property": "orbital make-up of the electronic states", "method": {"name": "r²SCAN, with Löwdin's projections of the states", "program": "our DFT code", "known_error": "In our tests on 61 crystals, our DFT code and VASP agreed within 0.05 eV on a centre and 1 point on a share nine times in ten, but another choice of orbitals often changes a share by 10 to 60% of itself, and typically moves a centre by 0.1 eV, or by 0.3 for an early metal's d and 0.7 for a metal's p."}, "notes": ["Our DFT code projects the states on free atoms' orbitals, made orthogonal by Löwdin's method, and our own script averages over energy, so counts and shares are approximate.", "A shell's centre is the mean energy of the middle 80% of its filled states, over all its element's atoms, and its marks are the means around their 10% and 90% points. Its count includes its share of the bonds, so a formally empty shell has one too.", "Energies are from the Fermi level, and states are counted down to −12 eV, or −17 for Zr 4d. A shell may have gaps between its marks, so its centre is a mean and needn't be a level. Weight in a distant band can pull a mark far out, and the centre too.", "Densities of states are of both spins, and are converged to about 5%, except beside narrow peaks and in dips. Those at the Fermi level are averaged over about 0.1 eV, so beside a steep edge they take in its tail.", "The rest of the states lies in shells that aren't named, such as most elements' outer s, or in no orbital, as between the atoms. Most metals' empty p shells aren't projected on, so their neighbours' counts and shares take in part of that weight.", "These states are calculated without spin–orbit coupling, which would split Pt 5d.", "The remaining notes are on the crystal's structure and ground state.", "r²SCAN can give a metal moments that are too large, or that the real one lacks, and can choose the wrong order."], "values": {"filled_shells": {"Zr 4d": {"electrons_per_atom": 3.0, "centre_eV": -3.28, "lower_mark_eV": -5.6, "upper_mark_eV": -0.9}, "Ni 3d": {"electrons_per_atom": 8.8, "centre_eV": -1.79, "lower_mark_eV": -3.6, "upper_mark_eV": -0.7}, "Rh 4d": {"electrons_per_atom": 8.3, "centre_eV": -2.7, "lower_mark_eV": -5.0, "upper_mark_eV": -0.9}, "Pt 5d": {"electrons_per_atom": 8.9, "centre_eV": -3.87, "lower_mark_eV": -5.3, "upper_mark_eV": -1.5}}, "states_at_the_fermi_level_per_eV_per_atom": 0.47, "mean_states_per_eV_per_atom_in_ranges_from_the_fermi_level": {"−1.5 to 0 eV": 1.21, "−0.3 to 0 eV": 0.43, "0 to 0.3 eV": 0.52, "0 to 1.5 eV": 0.31}, "shares_at_the_fermi_level_percent": {"Ni 3d": 41, "Rh 4d": 26, "Pt 5d": 15, "Zr 4d": 7, "the rest": 10}, "states_at_the_fermi_level_per_eV_per_atom_of_its_element": {"Zr 4d": 0.14, "Ni 3d": 0.78, "Rh 4d": 0.5, "Pt 5d": 0.29}}, "structure": {"cell": {"a": 3.818, "b": 3.862, "c": 4.025}, "sites": [["Zr", "1a", 0, 0, 0], ["Ni", "1g", 0, 0.5, 0.5], ["Rh", "1f", 0.5, 0.5, 0], ["Pt", "1d", 0.5, 0, 0.5]], "relaxed_in": "r²SCAN", "starting_structure": "a calculated one from the Alexandria database"}, "ground_state": {"method": "r²SCAN", "program": "our DFT code", "energy_above_hull_meV_per_atom": 0, "magnetic_order": "ferromagnetic"}, "notes_on_the_results": {"notes": ["Within 1.5 eV of the Fermi level the density of states, per eV and atom and averaged over about 0.1 eV, is highest (1.94) at −1.25 eV. Within 1.5 eV of the Fermi level it is lowest (0.068) at +0.75 eV."]}, "run_times": {"this_property": ["Our DFT code, r²SCAN single point with density of states (4 atoms, 9×9×9 k-mesh, 4,624-point k-mesh for the density of states, spin-polarised): 43 s on 16 vCPUs (Intel Xeon)."]}}